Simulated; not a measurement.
{"formula": "Cs2CrCl5", "space_group": "P4/mmm", "property": "relaxed structure and formation energy", "method": {"name": "r²SCAN+U+rVV10 (U = 1 eV on Cr)", "program": "dft", "known_error": "On oxides and halides with a U in our tests, it missed measured formation enthalpies by 0.03 eV per atom and volumes by 2% on average. Its competing phases and elements may have used any of our builds. Put on one zero, their energies agreed within 0.13 meV per atom in nine of ten, but about one magnetic run in fifty ended in another state."}, "notes": ["A learned potential took the relaxation's first steps, and DFT finished it. No distortion of lower symmetry was looked for, except any that an order of spins or orbitals brings, so the crystal may be unstable against one.", "The hull is built from a list of measured and predicted phases of these elements, in the same method. Most of those were relaxed by a learned potential and then loosely by DFT, which in a few left the potential's cell as it was.", "The energies of the metals with a U, and of O₂, F₂ and Cl₂, each have a shift that is fitted to measured formation enthalpies.", "A label such as Cl1 counts that element's sites, in the structure's order.", "The formation energy is relative to bcc Cs, Cr's fitted energy and Cl₂'s fitted energy.", "Our list of phases has no other structure of this formula, so none was compared.", "Its gap is called direct or indirect in the zone of the magnetic cell, which is twice as large as the crystal's primitive cell and folds its bands.", "In our tests on five chlorides and bromides, the gap in r²SCAN with a U was up to 1.5 eV too narrow.", "r²SCAN+U+rVV10 can choose the wrong magnetic order, or give one to a crystal that really has none."], "structure": {"cell": {"a": 7.289, "c": 4.843}, "sites": [["Cs", "2e", 0, 0.5, 0.5], ["Cr", "1a", 0, 0, 0], ["Cl", "1b", 0, 0, 0.5], ["Cl", "4j", 0.2277, 0.2277, 0]], "relaxed_in": "r²SCAN+U+rVV10 (U = 1 eV on Cr)", "before_relaxation": {"source": "a calculated one from the Alexandria database", "space_group": "P4/mmm", "cell": {"a": 7.564, "c": 4.889}, "sites": [["Cs", "2e", 0, 0.5, 0.5], ["Cr", "1a", 0, 0, 0], ["Cl", "1b", 0, 0, 0.5], ["Cl", "4j", 0.2201, 0.2201, 0]]}}, "values": {"formation_energy_eV_per_atom": -1.898, "energy_above_hull_meV_per_atom": 40, "band_gap_eV": 1.95, "gap_is_direct": false, "least_direct_gap_eV": 1.97, "density_g_per_cm3": 3.2, "volume_Å3_per_atom": 32.16, "magnetic_order": "antiferromagnetic", "kind_of_order_is_decided_in_this_method": true, "net_moment_μB_per_formula_unit": 0.0, "dimensions_of_bonding": 3, "is_polar": false, "nearest_neighbours_Å": {"Cr–Cl": 2.35, "Cs–Cl": 3.54}, "neighbours": {"Cs": "10 Cl (8 at 3.54 and 2 at 3.64 Å)", "Cr": "6 Cl (4 at 2.35 and 2 at 2.42 Å) [CrCl₆ octahedron]", "Cl1": "2 Cr at 2.42 Å (180° apart) and 4 Cs at 3.64 Å", "Cl2": "1 Cr at 2.35 Å and 4 Cs at 3.54 Å"}, "lowest_mixture_of_other_formulas": [{"formula": "Cs3Cr2Cl9", "space_group": "P6_3/mmc", "share_of_atoms": 0.875, "formation_energy_eV_per_atom": -1.889, "structure_is_from": "the Materials Project"}, {"formula": "CsCl", "space_group": "Pm-3m", "share_of_atoms": 0.125, "formation_energy_eV_per_atom": -2.285, "structure_is_from": "the Materials Project"}], "energy_above_that_mixture_meV_per_atom": 40}, "notes_on_the_results": {"notes": ["Through its 6 Cl, Cr shares corners with 2 Cr (Cr–Cl–Cr 180°). That count leaves out Cs.", "Occupations of the d shells' natural orbitals, out of 1 for each spin, with U = 1 eV on Cr: Cr, majority 0.99 × 3, 0.41, 0.32 and minority 0.28, 0.21, 0.09, 0.08 × 2."]}, "run_times": {"relaxation_and_ground_state": ["The learned potential PET-OMat, first guess at the structure, which DFT may not use (8 atoms): 10 s on 4 vCPUs (AMD EPYC).", "r²SCAN+U+rVV10 single point, 12 runs: from 11 s (8 atoms, 48 k-points, light settings) to 35 s (16 atoms, 32 k-points, spin-polarised, light settings) on 4 vCPUs (Intel Xeon), summing to 4.8 min.", "r²SCAN+U+rVV10 single point (16 atoms, 72 k-points, spin-polarised): 8 s on 16 vCPUs (AMD EPYC).", "r²SCAN+U+rVV10 relaxation (8 atoms, 45 k-points, spin-polarised, 5 steps): 27 s on 4 vCPUs (Intel Xeon).", "r²SCAN+U+rVV10 single point with band energies, 2 runs (16 atoms, 72 k-points, spin-polarised): 8 s (bands at 25 k-points) and 15 s (bands at 6 k-points) on 16 vCPUs.", "Together these used 30 vCPU-minutes."]}}